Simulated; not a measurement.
{"formula": "C12H12Cl4N2Pt", "space_group": "P-1", "property": "Bader charges", "method": {"name": "r²SCAN+rVV10, with Bader's analysis of the density", "program": "our DFT code", "known_error": "In our tests on over 100 crystals, our DFT code's and VASP's mean charges of an element differed by 0.01 e in the median, and by about 0.3 e at most, in perchlorates, where our DFT code's match a calculation with all the electrons."}, "notes": ["Sites are numbered by element in the order of the structure's list, and are given only where an element's atoms differ by 0.05 e or more.", "A Bader charge is not an oxidation state: in a salt it's usually smaller, and in an alloy it also counts how the atoms share the space.", "Our own script averages the atoms' charges, and gives any maximum of the density on a bond between two like atoms of a non-metal or metalloid to those atoms.", "The values leave out spin–orbit coupling.", "The remaining notes are on the crystal's structure and ground state.", "With spin–orbit coupling a gap in r²SCAN+rVV10 is usually too narrow, so it needn't be nearer the real one than the gap without."], "caution": "The crystal's structure or ground state is in some doubt; see the notes after the results.", "values": {"mean_charges_e": {"N": -1.36, "H": 0.19, "Pt": 0.59, "C": 0.17, "Cl": -0.55}, "charges_of_unlike_sites_e": {"H1": 0.12, "H2": 0.11, "H3": 0.15, "H4": 0.15, "H5": 0.51, "H6": 0.08, "C1": 0.03, "C2": 0.03, "C3": 0.49, "C4": 0.02, "C5": 0.5, "C6": -0.01}, "mean_basin_volumes_Å3": {"N": 13.0, "H": 5.2, "Pt": 20.7, "C": 10.0, "Cl": 30.2}}, "structure": {"cell": {"a": 6.77, "b": 7.532, "c": 7.793, "alpha": 97.24, "beta": 110.62, "gamma": 104.28}, "sites": [["N", "2i", 0.2638, 0.7645, 0.7551], ["H", "2i", 0.0839, 0.5786, 0.1656], ["H", "2i", 0.2077, 0.2454, 0.5811], ["H", "2i", 0.1996, 0.9134, 0.5476], ["H", "2i", 0.3202, 0.6054, 0.953], ["H", "2i", 0.4314, 0.8352, 0.8041], ["H", "2i", 0.4531, 0.6419, 0.377], ["Pt", "1a", 0, 0, 0], ["C", "2i", 0.0293, 0.4654, 0.2277], ["C", "2i", 0.1004, 0.2812, 0.4598], ["C", "2i", 0.1242, 0.8091, 0.6087], ["C", "2i", 0.1827, 0.421, 0.377], ["C", "2i", 0.1934, 0.6317, 0.8381], ["C", "2i", 0.4167, 0.5225, 0.4385], ["Cl", "2i", 0.2535, 0.2172, 0.9344], ["Cl", "2i", 0.2913, 0.9617, 0.2443]], "relaxed_in": "r²SCAN+rVV10", "starting_structure": "a measured one from the Crystallography Open Database"}, "ground_state": {"method": "r²SCAN+rVV10", "program": "our DFT code", "energy_above_hull_meV_per_atom": 188, "magnetic_order": "none"}, "notes_on_the_results": {"notes": ["The remaining notes are on the crystal's structure and ground state.", "In our tests on crystals of molecules, so narrow a gap in r²SCAN+rVV10 was typically 25 to 40% narrower than HSE06's."]}, "run_times": {"this_property": ["Our DFT code, r²SCAN+rVV10 single point with Bader charges (31 atoms, 120 k-points): 16 s on 16 vCPUs (AMD EPYC)."]}}